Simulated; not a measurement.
{"formula": "CeS2Br2", "space_group": "C2/m", "property": "relaxed structure and formation energy", "method": {"name": "r²SCAN+rVV10", "program": "dft", "known_error": "On layered crystals in our tests, it missed measured formation enthalpies by 0.08 eV per atom and volumes by 1.9% on average."}, "notes": ["The hull is built from a list of measured and predicted phases of these elements, in the same method. Most of those were relaxed by a learned potential and then loosely by DFT, which in a few left the potential's cell as it was.", "A label such as S1 counts that element's sites, in the structure's order.", "The formation energy is relative to fcc Ce, orthorhombic S₈ and solid Br₂.", "Our list of phases has no other structure of this formula, so none was compared.", "r²SCAN leaves the 4f electron of trivalent Ce at the Fermi level, which can make an insulator a metal. A partly filled 4f shell has several states in r²SCAN, and a calculation can end in one that is up to 0.1 eV per atom above the lowest."], "caution": "Some of these results are doubtful; see the notes after them.", "structure": {"cell": {"a": 7.107, "b": 12.938, "c": 7.022, "beta": 112.02}, "sites": [["Ce", "4g", 0, 0.1474, 0], ["S", "4i", 0.1348, 0, 0.313], ["S", "4i", 0.3085, 0, 0.1382], ["Br", "8j", 0.2647, 0.3033, 0.2532]], "relaxed_in": "r²SCAN+rVV10", "before_relaxation": {"source": "a calculated one from the Alexandria database", "space_group": "C2/m", "cell": {"a": 7.354, "b": 12.946, "c": 7.446, "beta": 101.19}, "sites": [["Ce", "4g", 0, 0.149, 0], ["S", "4i", 0.075, 0, 0.278], ["S", "4i", 0.2715, 0, 0.1184], ["Br", "8j", 0.2284, 0.3001, 0.2308]]}}, "values": {"formation_energy_eV_per_atom": -1.532, "energy_above_hull_meV_per_atom": 51, "cohesive_energy_eV_per_atom": 4.22, "band_gap_eV": 0.75, "gap_is_direct": true, "least_direct_gap_eV": 0.75, "density_g_per_cm3": 4.04, "volume_Å3_per_atom": 29.93, "magnetic_order": "none", "dimensions_of_bonding": 2, "is_polar": false, "nearest_neighbours_Å": {"S–S": 2.04, "Ce–S": 2.79, "Ce–Br": 2.87}, "neighbours": {"Ce": "4 S at 2.79 Å and 4 Br (2 at 2.87 and 2 at 2.93 Å)", "S1": "1 S at 2.04 Å and 2 Ce at 2.79 Å", "S2": "1 S at 2.04 Å and 2 Ce at 2.79 Å", "Br": "2 Ce at 2.87 and 2.93 Å (100° apart)"}, "shortest_distances_of_other_pairs_Å": {"Ce–Ce": 3.81}, "lowest_mixture_of_other_formulas": [{"formula": "CeBr3", "space_group": "P6_3/m", "share_of_atoms": 0.533, "formation_energy_eV_per_atom": -2.185, "structure_is_from": "the Materials Project"}, {"formula": "CeS3", "space_group": "P2_1/m", "share_of_atoms": 0.267, "formation_energy_eV_per_atom": -1.565, "structure_is_by_analogy": true}, {"formula": "S", "share_of_atoms": 0.2}], "energy_above_that_mixture_meV_per_atom": 51}, "notes_on_the_results": {"notes": ["DFT reaches this structure both by itself and after a learned potential has taken the relaxation's first steps. No distortion of lower symmetry was looked for, except any that an order of spins or orbitals brings, so the crystal may be unstable against one.", "The crystal's relaxation moved far from the starting structure.", "Through its 4 S and 4 Br, Ce shares a face with 1 Ce, and edges with 2 Ce.", "The strongest bonds, judged by their lengths, form layers, and the shortest contact between those is S–S at 3.79 Å.", "No moments survive from a start with parallel spins.", "The band gap is direct, at the zone-boundary point k = (0.5, 0.5, −0.5). The conduction bands are as low at a point near k = (0.26, 1, −0.41), to within 0.01 eV. Here k is in the reciprocal axes of the conventional cell.", "At its size, the gap in r²SCAN+rVV10 is typically 20 to 40% too narrow, by our tests, and can be under half the real one.", "Its Ce comes out tetravalent, with no moment, which is doubtful in a compound without N, O, F or Cl: in our tests Ce was trivalent in all 30 such compounds that had a gap and a measured structure, though most of their formulas ask for that. So the real crystal, if it exists, may have moments on Ce, and then a narrower gap or none, whatever the method's usual error."]}, "run_times": {"relaxation_and_ground_state": ["The learned potential PET-MAD, first guess at the structure, which DFT may not use (10 atoms): 16 s on 4 vCPUs (AMD EPYC).", "r²SCAN+rVV10 single point, 3 runs (10 atoms): from 52 s (192 k-points) to 2.3 min (36 k-points, spin-polarised) on 4 vCPUs, summing to 4.7 min.", "r²SCAN+rVV10 single point (10 atoms, 192 k-points): 19 s on 16 vCPUs (AMD EPYC).", "r²SCAN+rVV10 relaxation, 2 runs (10 atoms): 43 s (3×3×3 k-mesh, 9 steps) and 66 s (4×4×4 k-mesh, 11 steps) on 16 vCPUs (AMD EPYC).", "r²SCAN+rVV10 relaxation, 2 runs (10 atoms): 53 s (36 k-points, 5 steps) and 85 s (135 k-points, 2 steps) on 4 vCPUs (AMD EPYC).", "r²SCAN+rVV10 single point with band energies, 2 runs (10 atoms, 80 k-points): 44 s (bands at 33 k-points) and 1.8 min (bands at 131 k-points) on 4 vCPUs (Intel Xeon).", "Together these used 73 vCPU-minutes."]}}